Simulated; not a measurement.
{"formula": "SrTa2O6", "space_group": "Pnma", "property": "each d shell's own U and V, and the gap and moments with them", "method": {"name": "linear response for U and V, starting from the crystal as relaxed in r²SCAN", "program": "dft", "settings": {"element": "Ta"}, "run_in": "PBEsol+U+V", "as_run": ["The DFT code calculated U and V by linear response in PBEsol, without spin and with no atom moved, and repeated that until they were self-consistent."], "by_quantity": ["band gap: PBEsol with its own U and V"], "in_general": "U, the repulsion within a d shell, and V, that with the ligands' p shells, come from their occupations' response to shifted levels, self-consistently in PBEsol, on the ground state's structure and magnetic order. A U belongs to its functional and orbitals, here the 2+ ions'. Gaps missed measured ones by 0.7 eV on average. A 3d oxide's valence top can be falsely O p, as in LiCoO₂. The DFT code calculates the states, their responses and each U and V. Our own scripts take means, gaps and orbitals' shares from its outputs, and the middle of any V that it gives only as a range.", "caveats": ["U and V are calculated, but the orbitals on which they act were chosen here partly for giving gaps nearer to some measured ones, perhaps including this crystal's."]}, "notes": ["The DFT code calculated U and V by linear response in PBEsol, without spin and with no atom moved, and repeated that until they were self-consistent."], "structure": {"cell": {"a": 11.044, "b": 7.638, "c": 5.625}, "sites": [["Sr", "4c", 0.0394, 0.25, 0.0378], ["Ta", "8d", 0.1426, 0.5043, 0.5354], ["O", "4c", 0.1461, 0.25, 0.4695], ["O", "4c", 0.3702, 0.25, 0.1384], ["O", "8d", 0.0242, 0.5337, 0.2819], ["O", "8d", 0.2134, 0.0489, 0.859]], "relaxed_in": "r²SCAN", "starting_structure": "a measured one from the Crystallography Open Database"}, "values": {"mean_U_by_linear_response_in_eV": 3.76, "mean_V_to_the_ligands_by_linear_response_in_eV": 1.11, "band_gap_by_PBEsol+U+V_in_eV": 4.1, "largest_moment_of_an_atom_by_PBEsol+U+V_in_μB": 0, "d_share_of_the_valence-band_top_by_PBEsol+U+V_in_%": 1}, "notes_on_the_results": {"notes": ["U: Ta 3.76 eV. V: Ta–O 1.20 eV at 1.91 Å and 0.89 eV at 2.13 Å, with 1.09 to 1.17 eV at lengths between.", "Raising the d levels of one Ta atom drives electrons out of its shell at 0.337 per eV with the potential held, and at 0.163 once the other electrons have responded. U is roughly the difference of those two rates' reciprocals.", "Occupations of the natural d orbitals, out of 1: Ta, 2.68 electrons, 0.33 × 2, 0.23 × 3 of each spin.", "Band gap: U and V give 4.10 eV, the same U alone gives 3.82 eV, and plain PBEsol gives 3.33 eV.", "Within 0.3 eV of the k-mesh's band edges, the valence band is 97% O p, and the conduction band 94% Ta d and 4% O p. Here d is counted on the 2+ ions' orbitals."]}, "run_times": {"this_calculation": ["PBEsol+U+V self-consistent Hubbard parameters by DFPT with ground states and bands (36 atoms, 4 k-points, 2-point q-mesh): 3.4 min on 32 vCPUs (AMD EPYC)."]}}